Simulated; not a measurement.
{"formula": "Tl2AgIrCl6", "space_group": "Fm-3m", "property": "refractive index and optical absorption", "method": {"name": "r²SCAN+rVV10 by independent particles, moved to HSE06's gap, without excitons, local fields, phonons or spin–orbit coupling", "program": "dft", "known_error": "In our tests on 54 crystals with direct gaps over 1.2 eV, it missed the refractive index measured below the gap by 3% on average, while Abbe numbers were about a quarter too high, and absorption near the edge was often only half the measured."}, "notes": ["If p, d or f levels of Tl and Ir form a band edge, spin–orbit coupling mixes them, which can brighten a weak or forbidden transition, though not one that parity forbids.", "The onsets share the error of HSE06's gap. We have no test on such crystals, and in our tests on nine compounds of Pd, Pt or Ir without moments, none an oxide, fluoride or chloride, HSE06 missed the measured gap by 0.3 eV on average, either way.", "In our tests on five halides of Tl or Pb, HSE06's gap with the coupling was 0.4 to 1.0 eV narrower than the measured one.", "The remaining notes are on the crystal's structure and ground state.", "r²SCAN+rVV10 puts Cu's and Ag's filled d levels too high, so such a compound's gap is typically 1 to 2 eV too narrow, and can close.", "With spin–orbit coupling a gap in r²SCAN+rVV10 is usually too narrow, so it needn't be nearer the real one than the gap without."], "caution": "Some of these results are doubtful; see the notes after them.", "structure": {"cell": {"a": 9.929}, "sites": [["Tl", "8c", 0.25, 0.25, 0.25], ["Ag", "4a", 0, 0, 0], ["Ir", "4b", 0.5, 0.5, 0.5], ["Cl", "24e", 0.2635, 0, 0]], "relaxed_in": "r²SCAN+rVV10", "starting_structure": "a calculated one from the Alexandria database"}, "values": {"refractive_index_at_long_wavelengths": 2.21, "electronic_permittivity": 4.88, "refractive_index_at_589_nm": 2.31, "abbe_number": null, "onset_of_direct_absorption_at_1_per_μm_eV": 3.82, "onset_above_band_gap_eV": 1.62, "onset_of_direct_absorption_at_10_per_μm_eV": 4.05, "direct_absorption_at_589_nm_per_μm": 0, "efficiency_of_an_ideal_solar_cell_0.5_μm_thick_by_direct_absorption_percent": 2.9}, "ground_state": {"method": "r²SCAN+rVV10", "program": "dft", "energy_above_hull_meV_per_atom": 18, "magnetic_order": "none"}, "notes_on_the_results": {"notes": ["Every transition is moved up by 1.07 eV, which makes the least direct gap 2.19 eV, as in HSE06. That is also its band gap.", "The transition across r²SCAN+rVV10's least direct gap, at X, is forbidden or nearly so: its Kane energy 2|p|²/m is under 0.01 eV. The first transition at that point whose mean Kane energy is 1 eV or more lies 2.18 eV higher.", "Direct absorption that is under 1 per μm, but can still matter in a thick piece, begins at the least direct gap of 2.19 eV.", "Up to 9 eV, the mean ε₂, smoothed by 0.1 eV, has peaks of 7.4 at 4.3 eV, 5.8 at 7.4 eV and 5.8 at 8.6 eV.", "The index rises by 0.0877 from 656 to 486 nm, for an Abbe number of 15.0, which doesn't count, since the crystal absorbs at or near those wavelengths.", "Sunlight (AM1.5G) offers 10.8 mA/cm² above the band gap of 2.19 eV, of which a film 500 nm thick on a mirror, with no reflection at its front, absorbs 1.7. With only the radiative loss of a perfect absorber with that gap, a film's efficiency would be 2.9%.", "Spin–orbit coupling, which is left out, narrows the least direct gap by 0.20 eV, and may move the onsets by as much. The absorption at 589 nm could then be much stronger."]}, "run_times": {"this_property": ["HSE06 single point with band energies (10 atoms, 4×4×4 k-mesh, bands at 1 k-point): 23 s on 16 vCPUs (Intel Xeon).", "r²SCAN+rVV10 single point with independent-particle optics (10 atoms, 4×4×4 k-mesh, 103 bands, k·p interpolation between the k-points): 32 s on 4 vCPUs (Intel Xeon).", "r²SCAN+rVV10 single point with independent-particle optics (10 atoms, 4×4×4 k-mesh, 1 k-point for the optics, 21 empty bands): 21 s on 4 vCPUs (Intel Xeon).", "Together these used 9.7 vCPU-minutes."]}}